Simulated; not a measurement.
{"formula": "ZnGa2Te4", "space_group": "I-4", "property": "vacancy", "of": {"defect": "Te vacancy", "charge": 0}, "method": {"name": "r²SCAN+rVV10 supercell, relaxed in a fixed cell", "program": "dft", "known_error": "In 25 pure metals the vacancy's energy was 0.3 eV from the measured one on average and up to 1.1 eV off, and five vacancies other than O's in compounds with a gap were 0.2 to 1.1 eV too low; no alloy or metallic compound was checked, and of magnetic compounds only two oxides, whose O vacancies were 0.3 and 0.9 eV too high."}, "notes": ["It is in a supercell of 63 atoms that repeats every 11.8 Å.", "In the compound the chemical potential of Te is at most its element's, and wherever it is lower, the vacancy costs less by as much.", "Only the neutral defect was calculated, though in a crystal with a gap a charged one may cost less.", "The values leave out spin–orbit coupling.", "The remaining notes are on the crystal's structure and ground state.", "The gap in r²SCAN+rVV10 is typically 20 to 30% too narrow, by our tests.", "With spin–orbit coupling a gap in r²SCAN+rVV10 is usually too narrow, so it needn't be nearer the real one than the gap without."], "structure": {"cell": {"a": 5.971, "c": 11.811}, "sites": [["Zn", "2a", 0, 0, 0], ["Ga", "2b", 0, 0, 0.5], ["Ga", "2c", 0, 0.5, 0.25], ["Te", "8g", 0.2327, 0.2645, 0.6335]], "relaxed_in": "r²SCAN+rVV10", "starting_structure": "a calculated one from the Materials Project"}, "values": {"formation_energy_with_its_atom_put_in_its_element_eV": 2.41, "the_same_with_no_atom_moved_eV": 3.36, "element_as": "trigonal Te (space group P3_121)", "change_of_net_moment_muB": 0.0}, "ground_state": {"method": "r²SCAN+rVV10", "program": "dft", "energy_above_hull_meV_per_atom": 0, "magnetic_order": "none"}, "notes_on_the_results": {"notes": ["Relaxing moves the nearest atoms: 2 Ga by 0.54 Å inwards on average; 1 Zn by 0.60 Å outwards. The only distance that shortens by 0.4 Å or more, to under 3.6 Å, is Ga–Ga, from 4.20 to 2.74 Å.", "The crystal's gap in r²SCAN+rVV10 is 1.38 eV, and the vacancy leaves no level deep in it, and no free electrons or holes. Its empty levels lie down to about 0.1 eV under the conduction band, and its filled levels lie in the valence band or near it, so any electrons that it frees lie that low, which doesn't rule out a deep donor.", "A learned potential (PET-OMat) gave DFT its first guess, and found no other low minimum by pushing the atoms around this vacancy. From the undistorted crystal, DFT reached the same energy."]}, "run_times": {"this_property": ["The learned potential PET-OMat, relaxations of a supercell with a vacancy (62 atoms, 1 defect position): 39 s on 16 vCPUs (AMD EPYC).", "r²SCAN+rVV10 relaxation in a fixed cell, 2 runs (4 k-points, 6 steps): 49 s (63 atoms) and 51 s (62 atoms) on 16 vCPUs (AMD EPYC).", "r²SCAN+rVV10 single point, 3 runs (62 atoms): from 41 s (4 k-points, spin-polarised) to 2.5 min (3×3×3 k-mesh) on 16 vCPUs (AMD EPYC), summing to 4.0 min.", "r²SCAN+rVV10 single point, 2 runs (7 atoms): 6 s (36 k-points) and 17 s (243 k-points) on 4 vCPUs (Intel Xeon 6975P-C).", "r²SCAN+rVV10 single point, 3 runs (62 atoms, 4 k-points): from 4 s to 4 s (spin-polarised) on one H100 GPU, summing to 13 s.", "r²SCAN+rVV10 relaxation in a fixed cell (62 atoms, 4 k-points, 8 steps): 6 s on one H100 GPU.", "Together these used 1.7 vCPU-hours and 18 s of an H100.", "Its runs, timed or not, include those on the perfect crystal, but not any shared ones behind its element's energy."]}}